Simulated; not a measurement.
{"formula": "Li4Ba2SrAs4", "space_group": "Immm", "property": "elastic stiffness", "method": {"name": "r²SCAN, from the stresses under strains of about 1% with the atoms relaxed, at 0 K", "program": "dft", "known_error": "In our tests of r²SCAN on semiconductors and insulators without moments, the bulk modulus was typically 6% from the measured one (167 crystals), and the shear modulus 4%, mostly too high (57). The strained cells have tetrahedra with Blöchl's correction."}, "notes": ["The constants are the independent ones, in Voigt's notation, with x along a and y in the plane of a and b.", "The first three moduli are a polycrystal's, as Hill's means of Reuss's and Voigt's bounds, and they give the sound speeds and the Debye temperature. The hydrostatic bulk modulus is a single crystal's, in the limit of zero pressure. The minimum conductivity is Cahill's estimate of what vibrations alone would carry in the same solid fully disordered, at high temperature, and isn't the crystal's.", "An elastically stable crystal can still have unstable vibrations."], "caution": "The crystal's structure or ground state is in some doubt; see the notes after the results.", "values": {"bulk_modulus_GPa": 41.8, "shear_modulus_GPa": 31.5, "young_modulus_GPa": 75.4, "poisson_ratio": 0.2, "elastically_stable": true, "elastic_constants_GPa": {"C11": 90.7, "C12": 25.2, "C13": 27.6, "C22": 69.3, "C23": 13.5, "C33": 89.2, "C44": 25.4, "C55": 37.4, "C66": 36.0}, "density_g_per_cm3": 4.49, "hydrostatic_bulk_modulus_GPa": 41.1, "bulk_modulus_bounds_GPa": [41.1, 42.4], "shear_modulus_bounds_GPa": [31.0, 32.0], "universal_anisotropy_index": 0.19, "bulk_over_shear_modulus": 1.33, "young_moduli_along_x_y_z_GPa": [75.6, 61.9, 80.3], "linear_compressibilities_along_x_y_z_per_TPa": [5.63, 10.9, 7.83], "longitudinal_sound_speed_km_per_s": 4.32, "transverse_sound_speed_km_per_s": 2.65, "mean_sound_speed_km_per_s": 2.92, "debye_temperature_K": 305, "minimum_lattice_thermal_conductivity_W_per_m_K": 0.66}, "structure": {"cell": {"a": 4.716, "b": 7.014, "c": 15.432}, "sites": [["Li", "8l", 0, 0.1945, 0.1739], ["Ba", "4i", 0, 0, 0.3672], ["Sr", "2b", 0, 0.5, 0.5], ["As", "4g", 0, 0.3209, 0], ["As", "4j", 0.5, 0, 0.2083]], "relaxed_in": "r²SCAN", "starting_structure": "a calculated one from the Open Quantum Materials Database"}, "ground_state": {"method": "r²SCAN", "program": "dft", "energy_above_hull_meV_per_atom": 2, "magnetic_order": "none"}, "notes_on_the_results": {"notes": ["The remaining notes are on the crystal's structure and ground state.", "In r²SCAN, a gap as narrow as this crystal's is often half the real one, or less."]}, "run_times": {"this_property": ["r²SCAN relaxation in a fixed cell for the elastic constants, 6 runs (11 atoms, 14×14×14 k-mesh): from 44 s to 3.0 min (both of those: 4 steps) on 16 vCPUs, summing to 12 min."]}}